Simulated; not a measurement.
{"formula": "BaCu6As4", "space_group": "I4/mmm", "property": "Bader charges", "method": {"name": "r²SCAN, with Bader's analysis of the density", "program": "our DFT code", "known_error": "In our tests on over 100 crystals, our DFT code's and VASP's mean charges of an element differed by 0.01 e in the median, and by about 0.3 e at most, in perchlorates, where our DFT code's match a calculation with all the electrons."}, "notes": ["Sites are numbered by element in the order of the structure's list, and are given only where an element's atoms differ by 0.05 e or more.", "A Bader charge is not an oxidation state: in a salt it's usually smaller, and in an alloy it also counts how the atoms share the space.", "Our own script averages the atoms' charges, and gives any maximum of the density on a bond between two like atoms of a non-metal or metalloid to those atoms.", "Electrons between the atoms, as in an electride, count as an atom's unless the density has a maximum there."], "values": {"mean_charges_e": {"Ba": 1.34, "Cu": 0.24, "As": -0.7}, "charges_of_unlike_sites_e": {"As1": -0.52, "As2": -0.88}, "mean_basin_volumes_Å3": {"Ba": 26.2, "Cu": 13.6, "As": 22.3}}, "structure": {"cell": {"a": 4.055, "c": 23.917}, "sites": [["Ba", "2a", 0, 0, 0], ["Cu", "4d", 0, 0.5, 0.25], ["Cu", "8g", 0, 0.5, 0.1322], ["As", "4e", 0, 0, 0.1925], ["As", "4e", 0, 0, 0.4219]], "relaxed_in": "r²SCAN", "starting_structure": "a calculated one from the Alexandria database"}, "ground_state": {"method": "r²SCAN", "program": "our DFT code", "energy_above_hull_meV_per_atom": 42, "magnetic_order": "none"}, "run_times": {"this_property": ["Our DFT code, r²SCAN single point with Bader charges (11 atoms, 576 k-points): 35 s on 4 vCPUs (AMD EPYC)."]}}